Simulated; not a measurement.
{"formula": "Cu7Zn", "space_group": "Fm-3m", "property": "electric field gradients and quadrupole couplings", "method": {"name": "r²SCAN", "program": "dft", "known_error": "In our tests on 74 crystals, 83 quadrupole couplings of various elements lay typically 10% from the measured ones, and within 25% four times in five, though small ones can be far off."}, "notes": ["The gradients are for atoms at rest. Vzz is the tensor's principal value of largest size. A coupling is the size of eQVzz/h, for the isotope's tabulated quadrupole moment Q (Stone, IAEA, INDC(NDS)-0833, 2021). A site's number counts its element's sites in the structure's order."], "values": {"sites": {"Cu1": {"Vzz_1e21_V_per_m2": 0.0}, "Cu2": {"Vzz_1e21_V_per_m2": 1.47, "asymmetry": 0.38, "Vzz_axis": "along ⟨110⟩ (towards a neighbouring Zn)", "isotope": "63Cu", "quadrupole_coupling_size_MHz": 7.82, "highest_NQR_line_MHz": 4.01}, "Zn": {"Vzz_1e21_V_per_m2": 0.0}}}, "structure": {"cell": {"a": 7.201}, "sites": [["Cu", "4a", 0, 0, 0], ["Cu", "24d", 0, 0.25, 0.25], ["Zn", "4b", 0.5, 0.5, 0.5]], "relaxed_in": "r²SCAN", "starting_structure": "a calculated one from the Alexandria database"}, "ground_state": {"method": "r²SCAN", "program": "dft", "energy_above_hull_meV_per_atom": 1, "magnetic_order": "none"}, "notes_on_the_results": {"notes": ["By Löwdin's projections, Cu2's d orbitals hold 9.81 electrons, and dxy + dx²−y² − (dxz + dyz)/2 − dz² is 0.00, with z along the axis of Vzz. These counts move charge from anions to cations, so they compare only between sites with like neighbours, and to about 0.03 electron. A positive imbalance makes Vzz more positive, but uneven p orbitals, which aren't counted, often outweigh it."]}, "run_times": {"this_property": ["r²SCAN single point with electric field gradients, 2 runs (8 atoms): 13 s (2,000 k-points) and 21 s (16×16×16 k-mesh) on 4 vCPUs (AMD EPYC).", "r²SCAN single point (8 atoms, 1,024 k-points): 11 s on 4 vCPUs (AMD EPYC).", "Together these used 3.0 vCPU-minutes."]}}